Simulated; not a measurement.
{"formula": "Li2CaCeBr8", "space_group": "P-1", "property": "refractive index and optical absorption", "method": {"name": "r²SCAN+rVV10 by independent particles, moved to HSE06's gap, without excitons, local fields, phonons or spin–orbit coupling", "program": "dft", "known_error": "In our tests on 54 crystals with direct gaps over 1.2 eV, it missed the refractive index measured below the gap by 3% on average, while Abbe numbers were about a quarter too high, and absorption near the edge was often only half the measured."}, "notes": ["The onsets share the error of HSE06's gap. In our three tests on gaps that end in an empty f level, HSE06 without spin–orbit coupling lay 0 to 1.1 eV above the measured optical gap.", "Coordinates of k are in the reciprocal axes of the conventional cell.", "The remaining notes are on the crystal's structure and ground state.", "r²SCAN leaves the 4f electron of trivalent Ce at the Fermi level, which can make an insulator a metal. A partly filled 4f shell has several states in r²SCAN, and a calculation can end in one that is up to 0.1 eV per atom above the lowest.", "The gap of a halide in r²SCAN+rVV10 is typically 25 to 35% too narrow, by our tests."], "caution": "Some of these results are doubtful; see the notes after them.", "values": {"refractive_index_at_long_wavelengths": 1.9, "electronic_permittivity": 3.61, "refractive_index_at_589_nm": 2.04, "refractive_index_at_589_nm_by_polarisation": {"at 50° from b": 1.96, "at 29° from c": 2.06, "at 31° from a": 2.11}, "birefringence_at_long_wavelengths": 0.097, "birefringence_at_589_nm": 0.151, "abbe_number": null, "onset_of_direct_absorption_at_1_per_μm_eV": 2.41, "onset_above_band_gap_eV": 0.15, "onset_of_direct_absorption_at_10_per_μm_eV": 2.79, "direct_absorption_at_589_nm_per_μm": 0, "efficiency_of_an_ideal_solar_cell_0.5_μm_thick_by_direct_absorption_percent": 13.4}, "structure": {"cell": {"a": 6.782, "b": 6.847, "c": 8.523, "alpha": 73.05, "beta": 89.74, "gamma": 77.74}, "sites": [["Li", "2i", 0.4532, 0.3535, 0.1729], ["Ca", "1a", 0, 0, 0], ["Ce", "1b", 0, 0, 0.5], ["Br", "2i", 0.0982, 0.2613, 0.1954], ["Br", "2i", 0.1205, 0.2339, 0.684], ["Br", "2i", 0.3818, 0.7515, 0.5407], ["Br", "2i", 0.395, 0.7431, 0.0672]], "relaxed_in": "r²SCAN+rVV10", "starting_structure": "a calculated one from the Alexandria database"}, "ground_state": {"method": "r²SCAN+rVV10", "program": "dft", "energy_above_hull_meV_per_atom": 39, "magnetic_order": "none"}, "notes_on_the_results": {"notes": ["Every transition is moved up by 1.15 eV, which makes the least direct gap 2.28 eV, as in HSE06. The band gap in HSE06 is 2.25 eV, and without phonons nothing is absorbed between the two.", "The transition across r²SCAN+rVV10's least direct gap, at a point near k = (−0.18, 0.26, 0.32), is forbidden or nearly so: its Kane energy 2|p|²/m is under 0.01 eV. No transition at that point up to 3.0 eV higher has a mean Kane energy of 1 eV.", "The polarisations' onsets lie close together: their spread, from where one reaches 1 per μm to where all do, is 0.04 eV.", "Up to 9 eV, the mean ε₂, smoothed by 0.1 eV, has peaks of 2.0 at 2.9 eV, 1.6 at 5.0 eV and 2.4 at 6.6 eV.", "The mean index rises by 0.2554 from 656 to 486 nm, for an Abbe number of 4.1, which doesn't count, since the crystal absorbs at or near those wavelengths.", "Sunlight (AM1.5G) offers 9.7 mA/cm² above the band gap of 2.25 eV, of which a film 500 nm thick on a mirror, with no reflection at its front, absorbs 7.5. With only the radiative loss of a perfect absorber with that gap, a film's efficiency would be 13.4%. That is as uncertain as the absorption near the edge.", "The shift exceeds the gap that it corrects, so the strength of the absorption near the edge is uncertain. r²SCAN+rVV10 misplaces the f levels of Ce, so the transitions from or to them are unreliable.", "Spin–orbit coupling, which is left out, narrows the least direct gap by 0.17 eV, and may move the onsets by as much.", "The remaining notes are on the crystal's structure and ground state.", "Its Ce comes out tetravalent, with no moment, which is doubtful in a compound without N, O, F or Cl: in our tests Ce was trivalent in all 30 such compounds that had a gap and a measured structure, though most of their formulas ask for that. So the real crystal, if it exists, may have moments on Ce, and then a narrower gap or none, whatever the method's usual error."]}, "run_times": {"this_property": ["HSE06 single point with band energies (12 atoms, 48 k-points, bands at 5 k-points): 2.2 min on 32 vCPUs (Intel Xeon).", "r²SCAN+rVV10 single point with independent-particle optics (12 atoms, 48 k-points, 124 bands, k·p interpolation between the k-points): 27 s on 16 vCPUs (Intel Xeon).", "r²SCAN+rVV10 single point with independent-particle optics (12 atoms, 48 k-points, 1 k-point for the optics, 37 empty bands): 41 s on 16 vCPUs (Intel Xeon).", "Together these used 90 vCPU-minutes."]}}